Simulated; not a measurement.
{"formula": "TaCoGe", "space_group": "Pnma", "property": "Seebeck coefficient against doping and temperature", "of": {"carriers": "holes"}, "method": {"name": "Boltzmann equation at a constant relaxation time, on HSE06's bands with spin–orbit coupling, as our own script fitted them to its levels and r²SCAN's", "program": "The DFT code and BoltzTraP2 26.3.1", "known_error": "In our tests on five undoped semimetals at 300 K, it had the wrong sign in two, and missed the measured coefficients by 8 to 79 μV/K, while it gave another, Fe₂VAl, a false gap of about 1 eV. In later tests with the DFT code on ScAs and WSi₂, whose bands overlap by over 1 eV, it had the right signs, and missed their small coefficients by up to 7 μV/K. Our only test on a doped crystal whose bands overlap by over 0.1 eV in r²SCAN was Cu₃SbSe₄, which is really a semiconductor, and there it missed measured coefficients by up to 370 μV/K."}, "notes": ["BoltzTraP2 interpolated the bands from 747 k-points that symmetry leaves distinct, and misses further points near the edges by about 10 meV.", "Each mass is that of one parabolic band with as many holes and the same conductivity or Seebeck coefficient. Those are of the holes alone, and count the undoped crystal's own among them.", "The values without an axis are for grains of all orientations side by side.", "While one sign of carrier conducts, the coefficient depends on how the relaxation time changes with energy, and not on its length. The second set of values has scattering in proportion to the density of states, which in doped crystals missed measurements by more, nearly always falling short, and sometimes had the wrong sign. Among undoped semimetals it had the measured sign in CoSi, NbP, NbAs, TaAs and ScAs, but on r²SCAN's bands not in Fe₂VAl.", "Doping only moves the Fermi level in the static crystal's bands, which is crude at 10²¹ per cm³. Phonon drag and polarons are left out, and whether the crystal can be so doped or so heated isn't calculated.", "The remaining notes are on the crystal's structure and ground state.", "A real form can lie above another if it is made at high pressure or temperature. DFT can also misrank two forms, as r²SCAN puts rutile above anatase, and hcp Co above bcc.", "r²SCAN puts the magnetic metals Cr, Fe and Co too low in energy beside many of their compounds, so one that has been made can seem unstable, most of all where that element is among its competing phases."], "caution": "Some of these results are doubtful; see the notes after them.", "values": {"net_doping_per_cm3": [1e+18, 1e+19, 1e+20, 1e+21], "seebeck_coefficient_microvolt_per_K": {"300 K": [10, 10, 11, 11], "600 K": [8, 8, 10, 20], "900 K": [5, 5, 7, 21]}, "seebeck_coefficient_with_scattering_by_density_of_states_microvolt_per_K": {"300 K": [-4, -3, -3, -11], "600 K": [-14, -14, -14, -13], "900 K": [-16, -16, -16, -15]}, "seebeck_coefficient_by_axis_microvolt_per_K": {"a": {"300 K": [11, 11, 12, 8], "600 K": [9, 9, 11, 21], "900 K": [4, 4, 6, 22]}, "b": {"300 K": [7, 7, 7, 4], "600 K": [-2, -2, 0, 8], "900 K": [-7, -6, -5, 8]}, "c": {"300 K": [17, 17, 19, 27], "600 K": [25, 25, 27, 41], "900 K": [26, 26, 28, 42]}}, "conductivity_over_relaxation_time_1e18_per_ohm_m_s": {"300 K": [54, 54, 55, 62], "600 K": [57, 57, 57, 62], "900 K": [62, 62, 62, 65]}, "conductivity_over_relaxation_time_by_axis_1e18_per_ohm_m_s": {"a": {"300 K": [39, 39, 40, 44], "600 K": [41, 41, 41, 45], "900 K": [44, 44, 44, 47]}, "b": {"300 K": [82, 82, 83, 89], "600 K": [86, 86, 86, 88], "900 K": [91, 91, 91, 92]}, "c": {"300 K": [41, 41, 42, 53], "600 K": [45, 45, 46, 54], "900 K": [49, 49, 50, 56]}}, "undoped_seebeck_coefficient_microvolt_per_K": {"300 K": 10, "600 K": 8, "900 K": 5}, "undoped_seebeck_coefficient_with_scattering_by_density_of_states_microvolt_per_K": {"300 K": -4, "600 K": -14, "900 K": -16}, "undoped_seebeck_coefficient_by_axis_microvolt_per_K": {"a": {"300 K": 11, "600 K": 9, "900 K": 4}, "b": {"300 K": 7, "600 K": -2, "900 K": -7}, "c": {"300 K": 17, "600 K": 25, "900 K": 26}}, "undoped_conductivity_over_relaxation_time_1e18_per_ohm_m_s": {"300 K": 54, "600 K": 57, "900 K": 62}, "undoped_conductivity_over_relaxation_time_by_axis_1e18_per_ohm_m_s": {"a": {"300 K": 39, "600 K": 41, "900 K": 44}, "b": {"300 K": 82, "600 K": 86, "900 K": 91}, "c": {"300 K": 41, "600 K": 45, "900 K": 49}}, "undoped_carriers_of_each_sign_per_cm3": {"300 K": 6.6e+20, "600 K": 7.8e+20, "900 K": 9.6e+20}, "fermi_level_below_the_valence_band_top_eV": {"300 K": [0.28, 0.28, 0.29, 0.36], "600 K": [0.28, 0.28, 0.29, 0.35], "900 K": [0.27, 0.27, 0.28, 0.34]}, "conductivity_mass_in_electron_masses": {"300 K": [0.81, 0.81, 0.81, 0.9], "600 K": [0.9, 0.9, 0.91, 1.0], "900 K": [1.0, 1.0, 1.0, 1.1]}, "seebeck_mass_in_electron_masses": {"300 K": [1.9, 1.9, 1.9, 1.6], "600 K": [1.7, 1.7, 1.7, 1.8], "900 K": [1.7, 1.7, 1.7, 1.8]}, "highest_power_factor_over_relaxation_time_1e10_W_per_m_K2_s": {"300 K": 0.92, "600 K": 2.6, "900 K": 3.0}, "doping_at_that_power_factor_per_cm3": {"300 K": 5e+20, "600 K": 1e+21, "900 K": 1e+21}, "seebeck_coefficient_at_that_power_factor_microvolt_per_K": {"300 K": 13, "600 K": 20, "900 K": 21}, "overlap_of_these_bands_eV": 0.55}, "structure": {"cell": {"a": 6.278, "b": 3.718, "c": 7.081}, "sites": [["Ta", "4c", 0.0205, 0.25, 0.1832], ["Co", "4c", 0.1394, 0.25, 0.5634], ["Ge", "4c", 0.2695, 0.25, 0.8819]], "relaxed_in": "r²SCAN", "starting_structure": "a calculated one from the Materials Project"}, "ground_state": {"method": "r²SCAN", "program": "dft", "energy_above_hull_meV_per_atom": 111, "magnetic_order": "none"}, "notes_on_the_results": {"notes": ["The bands are r²SCAN's, corrected by a fit to HSE06's own levels at 66 k-points. Near the edges the fit misses a point that is left out of it by about 30 meV, on average.", "The bands have an overlap of 0.55 eV, against an overlap of 0.21 eV in r²SCAN with spin–orbit coupling. A narrow gap or an overlap can change much with the method, and these results with it.", "Within 0.3 eV of their top, the valence bands have maxima at Γ (one valley), at a point near k = (0, 0.01, 0.42) (one valley, 0.24 eV lower) and at a point near k = (0.33, 0, 0) (2 valleys, 0.26 eV lower). Here k is in the reciprocal axes of the conventional cell. Near the valence band's top the fit misses one of HSE06's own levels by 58 meV, so a valley there may be only the fit's, and the holes' masses and coefficients may be well off. Valleys with a barrier of under 15 meV between them count as one.", "If the real crystal has a gap, even HSE06 may leave it too narrow or closed, since the structure was relaxed without one, which can move the bonds that set it.", "The undoped crystal's own electrons and holes change the coefficient by 10 μV/K or more up to 10²¹ per cm³ at 300 K, up to 10²¹ at 600 K and up to 10²¹ at 900 K, and the second set's often at heavier doping and lower temperature too. Those values hang on the overlap, and on giving electrons and holes the same relaxation time.", "The undoped values hang on the overlap, and the coefficient above all on the assumption that electrons and holes have the same relaxation time. At 300, 600 and 900 K the two sets disagree even in its sign, so the bands alone don't settle it.", "The highest power factor is sought among the dopings of 10¹⁷ to 10²¹ per cm³ that give the coefficient the carriers' own sign, and leave the Fermi level within 0.5 eV of the overlap. At 600 and 900 K it is still rising at one of those limits. At 300, 600 and 900 K its coefficient is under 100 μV/K in size, so the carriers' own conduction of heat would leave a poor thermoelectric.", "The remaining notes are on the crystal's structure and ground state.", "The crystal lies 111 meV per atom above another structure of this formula, one from Alexandria in space group F-43m."]}, "run_times": {"this_property": ["r²SCAN+SOC single point with band energies, 14 runs (12 atoms, 320 k-points): from 27 s (bands at 12 k-points) to 56 s (bands at 76 k-points) on 16 vCPUs (AMD EPYC), summing to 10 min.", "Gaussian-process model of a hybrid's correction to the bands, 5 runs: 2 to 3 s each on 4 vCPUs, summing to 14 s.", "HSE06+SOC single point with band energies, 9 runs (12 atoms, 45 k-points, bands at 6 k-points, light settings): 4.9 to 8.6 min each on 32 vCPUs, summing to 59 min.", "BoltzTraP2, band interpolation and Boltzmann transport (12 atoms, 13 bands, 747 irreducible k-points): 24 s on 4 vCPUs (Intel Xeon).", "BoltzTraP2, band interpolation and search for valleys (12 atoms, 13 bands, 747 irreducible k-points): 20 s on 4 vCPUs (Intel Xeon).", "Together these used 34 vCPU-hours."]}}